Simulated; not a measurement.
{"formula": "CaAu11Ge", "space_group": "C2/m", "property": "orbital make-up of the electronic states", "method": {"name": "r²SCAN, with Löwdin's projections of the states", "program": "our DFT code", "known_error": "In our tests on 61 crystals, our DFT code and VASP agreed within 0.05 eV on a centre and 1 point on a share nine times in ten, but another choice of orbitals often changes a share by 10 to 60% of itself, and typically moves a centre by 0.1 eV, or by 0.3 for an early metal's d and 0.7 for a metal's p."}, "notes": ["Our DFT code projects the states on free atoms' orbitals, made orthogonal by Löwdin's method, and our own script averages over energy, so counts and shares are approximate.", "A shell's centre is the mean energy of the middle 80% of its filled states, over all its element's atoms, and its marks are the means around their 10% and 90% points. Its count includes its share of the bonds, so a formally empty shell has one too.", "Energies are from the Fermi level, and states are counted down to −12 eV, or −17 for Ge 4s and Ge 4p. A shell may have gaps between its marks, so its centre is a mean and needn't be a level. Weight in a distant band can pull a mark far out, and the centre too.", "Densities of states are of both spins, and are converged to about 5%, except beside narrow peaks and in dips. Those at the Fermi level are averaged over about 0.1 eV, so beside a steep edge they take in its tail.", "The empty d shell of Ca is projected on for the shares, and not for the counts.", "The d shell of Ca is wide enough to take in part of the neighbours' states, so its weight at the Fermi level can be too high.", "These states are calculated without spin–orbit coupling, which would split Au 5d."], "caution": "Some of these results are doubtful; see the notes after them.", "values": {"filled_shells": {"Au 5d": {"electrons_per_atom": 9.8, "centre_eV": -4.48, "lower_mark_eV": -6.4, "upper_mark_eV": -2.6}, "Ge 4s": {"electrons_per_atom": 1.7, "centre_eV": -9.1, "lower_mark_eV": -11.1, "upper_mark_eV": -1.8}, "Ge 4p": {"electrons_per_atom": 3.1, "centre_eV": -4.42, "lower_mark_eV": -7.6, "upper_mark_eV": -0.6}}, "states_at_the_fermi_level_per_eV_per_atom": 0.29, "mean_states_per_eV_per_atom_in_ranges_from_the_fermi_level": {"−1.5 to 0 eV": 0.28, "−0.3 to 0 eV": 0.28, "0 to 0.3 eV": 0.31, "0 to 1.5 eV": 0.31}, "shares_at_the_fermi_level_percent": {"Au 5d": 25, "Ge 4p": 13, "Ca 3d": 7, "Ge 4s": 2, "the rest": 53}, "states_at_the_fermi_level_per_eV_per_atom_of_its_element": {"Ca 3d": 0.25, "Au 5d": 0.086, "Ge 4s": 0.094, "Ge 4p": 0.5}}, "structure": {"cell": {"a": 5.479, "b": 13.406, "c": 7.008, "beta": 106}, "sites": [["Ca", "2a", 0, 0, 0], ["Au", "2c", 0, 0, 0.5], ["Au", "4e", 0.25, 0.25, 0], ["Au", "8j", 0.0698, 0.3948, 0.217], ["Au", "8j", 0.1291, 0.1795, 0.348], ["Ge", "2d", 0, 0.5, 0.5]], "relaxed_in": "r²SCAN", "starting_structure": "a calculated one from the Alexandria database"}, "ground_state": {"method": "r²SCAN", "program": "our DFT code", "energy_above_hull_meV_per_atom": 53, "magnetic_order": "none"}, "notes_on_the_results": {"notes": ["Within 1.5 eV of the Fermi level the density of states, per eV and atom and averaged over about 0.1 eV, is highest (0.36) at +1.25 eV. Within 1.5 eV of the Fermi level it is lowest (0.25) at −1.40 eV.", "The rest of the states lies in shells that aren't named, such as most elements' outer s, or in no orbital, as between the atoms. At the Fermi level it is so large that the named shells are a poor description. Most metals' empty p shells aren't projected on, so their neighbours' counts and shares take in part of that weight."]}, "run_times": {"this_property": ["Our DFT code, r²SCAN single point with density of states, 2 runs (13 atoms, 294 k-points, 1,960-point k-mesh for the density of states): 2.5 to 2.6 min each on 16 vCPUs (Intel Xeon).", "Of these, the runs added for the analysis of the shells (methods run: r²SCAN) used 42 vCPU-minutes.", "Of these, the runs added for the analysis of the Fermi level (methods run: r²SCAN) used 39 vCPU-minutes.", "A calculation may also rest on runs that weren't added for it."]}}